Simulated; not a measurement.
{"formula": "Ca2Ag4F9", "space_group": "C2/c", "property": "band gap", "method": {"name": "HSE06, without phonons or spin–orbit coupling", "program": "dft", "known_error": "We have no test on such magnets, and in our tests on 44 magnetic insulators of 3d metals HSE06 missed the measured gap by 0.7 eV on average."}, "notes": ["The least direct gap is taken within one spin.", "Coordinates of k are in the reciprocal axes of the conventional cell.", "The remaining notes are on the crystal's structure and ground state.", "Without a U, r²SCAN can turn an insulating oxide or halide with moments into a metal.", "r²SCAN can give a metal moments that are too large, or that the real one lacks, and can choose the wrong order."], "caution": "The crystal's structure or ground state is in some doubt; see the notes after the results.", "structure": {"cell": {"a": 10.32, "b": 6.229, "c": 13.716, "beta": 92.12}, "sites": [["Ag", "8f", 0.1563, -0.0102, 0.2253], ["Ag", "8f", 0.1618, -0.0031, 0.4881], ["Ca", "8f", 0.0227, 0.5276, 0.8716], ["F", "4e", 0, 0.7284, 0.25], ["F", "8f", 0.0123, 0.1004, 0.3788], ["F", "8f", 0.1412, 0.3728, 0.241], ["F", "8f", 0.1072, 0.3545, 0.5266], ["F", "8f", 0.2024, 0.3225, 0.9078]], "relaxed_in": "r²SCAN", "starting_structure": "a calculated one from the Alexandria database"}, "values": {"band_gap_eV": 0.14, "gap_type": "indirect", "valence_top_at": "Γ", "conduction_bottom_at": "zone-boundary point k = (1, 0, 0)", "least_direct_gap_eV": 0.33, "least_direct_gap_at": "zone-boundary point k = (0.5, 0.5, −0.5)", "sizes_of_the_largest_moments_within_atomic_spheres_μB": {"Ag": 0.26}}, "ground_state": {"method": "r²SCAN", "program": "dft", "energy_above_hull_meV_per_atom": 66, "band_gap_eV": 0.0, "magnetic_order": "ferromagnetic", "kind_of_order_is_decided_in_this_method": false}, "notes_on_the_results": {"notes": ["Both edges belong to the minority spin.", "The remaining notes are on the crystal's structure and ground state.", "The crystal's relaxation moved far from the starting structure.", "The magnetic order is undecided, since the lowest states are too close to rank with confidence.", "The ground state's Fermi level lies about 0.2 eV below a gap of about 1.9 eV, with 2 holes between them for every 30 atoms."]}, "run_times": {"this_property": ["HSE06 single point with band energies, 2 runs (30 atoms, 42 k-points, spin-polarised): 83 s (bands at 6 k-points) and 89 s (bands at 8 k-points) on 32 vCPUs (AMD EPYC).", "PBEsol+U single point (30 atoms, 9 k-points, spin-polarised): 14 s on 4 vCPUs (AMD EPYC).", "HSE06 single point (30 atoms, 42 k-points, spin-polarised): 66 s on 32 vCPUs (AMD EPYC).", "Together these used 2.1 vCPU-hours."]}}